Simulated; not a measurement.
{"formula": "ZrFe2", "space_group": "Fd-3m", "property": "the elastic constants, and the bulk, shear and Young's moduli", "method": {"name": "small strains, starting from the crystal as relaxed in r²SCAN", "program": "our DFT code", "run_in": "r²SCAN", "as_run": ["Our DFT code strained the relaxed crystal, in r²SCAN."], "in_general": "The cell is strained slightly along each independent direction, its atoms are relaxed, and the elastic constants are read from the stresses, in the ground state's own method and magnetic order. The moduli are Hill's means for a dense polycrystal at 0 K. They say how a perfect crystal gives at first, and nothing of when it yields or breaks. Our DFT code, VASP or ABINIT gives the forces and stresses, and our own scripts fit the constants to them. Outside our DFT code they also relax the atoms, and they correct VASP's stress for its cutoff."}, "notes": ["Our DFT code strained the relaxed crystal, in r²SCAN."], "values": {"bulk_modulus_in_GPa": 134, "shear_modulus_in_GPa": 85, "Young's_modulus_in_GPa": 210}, "structure": {"origin_choice": 2, "cell": {"a": 7.101}, "sites": [["Zr", "8a", 0.125, 0.125, 0.125], ["Fe", "16d", 0.5, 0.5, 0.5]], "relaxed_in": "r²SCAN", "starting_structure": "a measured one from the Crystallography Open Database"}, "notes_on_the_results": {"notes": ["Elastic constants in GPa (atoms relaxed under strains of about 2%): C₁₁ = 230, C₁₂ = 86.3, C₄₄ = 94.6.", "A polycrystal, by Hill's mean: bulk modulus 134 GPa, shear modulus 84.6 GPa, Young's modulus 210 GPa, Poisson's ratio 0.24."]}, "run_times": {"this_calculation": ["Our DFT code, r²SCAN relaxation in a fixed cell for the elastic constants, 3 runs (6 atoms, 14×14×14 k-mesh, spin-polarised): from 21 s (1 step) to 1.9 min (3 steps) on 16 vCPUs (AMD EPYC), summing to 3.6 min."]}}